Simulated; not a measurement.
{"material": "amorphous SiO₂/largely crystalline HfO₂ with an oxide layer of 50% Ba and 50% In, at 3.6×10¹⁴ cations/cm²", "family": "thinner and thicker dipole layers between amorphous silica and largely crystalline hafnia", "design": {"dopant": "Ba", "codopant": "In", "share": 50, "cations": 4}, "added_cations_1e14_per_cm2": {"Ba": 1.81, "In": 1.81}, "method": "Learned potentials made this structure. NEP89 quenched the two films, and PET-MAD relaxed them, and then, with every mass set to 25 u, melted the middle of the stack at 5000 K, held it at 3200 K for 4.5 ps, cooled it to 1400 K in 9 ps and then to 100 K, and relaxed it. r²SCAN at 500 eV (PAW, Γ point, dipole correction) then relaxed it for up to 12 steps, towards 0.12 eV/Å. Atoms tagged 0 stayed where the potentials put them, and those tagged 2 moved as one body. The undoped stacks' and crystalline oxides' values were calculated beforehand in the DFT code, with the same PAW files. A threshold shift is the vacuum step of a blank, which is the same stack with a layer of HfO₂, less this stack's. The blank's layer has as many cations as this one. What HSE06 adds to the blank is taken from a blank with eight. No cell was tested for whether bonds still join the silica to the hafnia.", "check_against_measurements": "At this dose the method failed its check. With La, Al and Y, mean shifts from the blank were 0.165 V off, where predicting no shift gives 0.166, though the three came out in the measured order. From the stack with no layer, which wasn't the check's zero, they were 0.05 V off. The measured values were interpolated or scaled from other doses, and the other elements and quantities are unchecked at this one. No measured shift was compared for Ba. No measured shift was compared for In.", "limits": "There is no silicon channel, gate metal or fixed charge, and the layer was put at the interface by hand. The potentials have no explicit long-range electrostatics. PET-MAD's energies favour large dipoles more than r²SCAN's do, so it probably exaggerates differences between layers. The slab's free faces can set its gap. The melt's height is fixed by an assumed volume for each oxide, which the added thickness mostly repeats.", "note": "This is one small glass. Its step scatters from glass to glass by 0.6 to 1.2 V, depending on the layer, so only the mean of many is a prediction. A state's shares are as the DFT code divides it among the atoms, and another division would give other shares.", "zero_of_the_shifts": "The blank only adds HfO₂ to HfO₂, which should shift nothing, yet its vacuum step lies 0.21 ± 0.05 V from that of the stack with no layer, for an unknown cause. So the zero of these shifts is unsure by about that much, and those from the blank were mostly more negative than the measured ones.", "threshold_shift_of_all_cells_V": {"mean": -0.468, "standard_error": 0.082, "cells": 128, "mean_from_the_stack_with_no_layer": -0.255}, "r2SCAN": {"vacuum_step_hafnia_less_silica_eV": -0.367, "slab_gap_eV": 4.013, "highest_filled_state_shares": {"O": 0.95, "Si": 0.0, "Hf": 0.05, "In": 0.0, "Ba": 0.0}, "lowest_empty_state_shares": {"O": 0.55, "Si": 0.03, "Hf": 0.21, "In": 0.19, "Ba": 0.02}, "threshold_shift_V": -1.231, "largest_force_left_eV_per_angstrom": 0.076, "dopants": {"Ba": {"effective_coordination_number": 6.45, "oxygen_bond_angstrom": 2.853, "share_of_its_oxygens_on_Si": 0.64, "share_of_its_oxygens_on_Hf": 0.79}, "In": {"effective_coordination_number": 5.16, "oxygen_bond_angstrom": 2.123, "share_of_its_oxygens_on_Si": 0.2, "share_of_its_oxygens_on_Hf": 0.9}}, "Si_O_Si_bridges": 43, "oxygens_on_one_Si": 10, "O_O_bonds": 0}, "structure_from_the_learned_potentials": {"cell_angstrom": [10.5, 10.5, 28.0], "elements": "O O Si O O Si O Si Si O O O Si O O O O O O O O O O Si O O O O O Si Si O Si Si O O O O Si O O O O Si Si O Si Si Si O O Si Si O Si O O O Si O O O Si O Si O O Si O O O Si O O Hf O O O Hf O Hf O O O O O O Hf O O Hf O O O O O Hf O Hf O Hf O Hf O Hf Hf O Hf Hf Hf O Hf O O Hf O O Hf O Hf O Hf O O O O O O O O Hf Hf O Hf O O O O Hf O Hf O O O In In O O O O Ba O Ba", "tags": "101110010000011110111100011001100101111000100010100000101101001000011010121221211211122112111121122211222212222121212122112212211112111222211212111111111", "positions_angstrom": [[6.389, 6.774, 10.842], [4.267, 9.809, 8.78], [2.514, 2.706, 10.785], [9.928, 4.139, 13.379], [1.319, 2.824, 11.918], [1.011, 0.326, 6.732], [6.202, 9.382, 6.859], [6.775, 10.418, 11.9], [4.406, 6.244, 7.201], [1.91, 1.123, 5.631], [3.037, 5.492, 7.592], [6.726, 3.792, 5.171], [10.164, 8.204, 6.62], [1.303, 6.657, 9.673], [7.7, 5.511, 13.722], [2.91, 9.997, 13.221], [8.332, 3.694, 11.502], [7.624, 4.59, 7.59], [2.71, 9.565, 10.683], [7.325, 10.352, 13.404], [3.872, 3.088, 11.428], [2.488, 1.423, 9.818], [8.337, 10.475, 7.85], [10.288, 6.881, 9.161], [7.386, 8.302, 8.898], [2.11, 4.064, 9.532], [7.494, 9.107, 11.264], [5.408, 3.419, 7.453], [9.9, 5.67, 8.155], [3.755, 9.509, 11.957], [7.096, 9.752, 14.936], [10.489, 1.35, 7.438], [3.357, 1.663, 6.158], [2.186, 5.585, 10.464], [8.288, 2.269, 6.518], [1.34, 5.338, 11.794], [3.73, 5.983, 10.593], [1.929, 4.502, 14.135], [7.603, 7.767, 10.382], [9.252, 4.658, 5.668], [2.946, 2.609, 7.438], [0.332, 9.541, 6.006], [5.121, 10.436, 11.837], [2.288, 4.052, 7.767], [7.985, 3.82, 6.199], [8.599, 2.178, 9.154], [7.673, 2.673, 10.433], [4.647, 9.438, 7.238], [2.819, 10.406, 9.307], [0.233, 6.815, 5.984], [1.908, 10.267, 7.956], [6.268, 4.406, 8.442], [8.918, 1.454, 7.756], [4.84, 5.424, 5.835], [0.966, 4.156, 12.88], [10.433, 8.205, 8.234], [4.337, 8.02, 12.044], [6.475, 3.614, 9.81], [7.622, 9.087, 7.513], [9.115, 7.07, 10.307], [4.16, 0.255, 6.385], [5.475, 5.844, 8.41], [8.278, 4.094, 13.127], [4.175, 7.852, 6.991], [10.364, 5.351, 6.623], [8.543, 8.26, 6.46], [1.026, 4.237, 6.766], [4.919, 6.596, 11.565], [5.07, 5.73, 12.897], [4.233, 2.712, 5.241], [7.175, 1.294, 11.13], [5.255, 3.833, 5.856], [4.294, 7.304, 15.324], [6.885, 0.632, 22.768], [1.654, 2.341, 18.708], [6.888, 4.131, 22.778], [1.634, 0.63, 22.769], [5.976, 9.292, 17.086], [2.93, 9.372, 22.4], [8.551, 3.899, 15.921], [1.748, 5.77, 18.646], [9.655, 2.38, 21.009], [2.954, 0.892, 18.429], [3.311, 6.238, 17.443], [5.634, 2.456, 17.035], [9.327, 7.632, 22.821], [6.933, 5.878, 20.817], [7.197, 5.775, 18.711], [8.244, 1.488, 17.426], [6.93, 9.382, 20.811], [5.915, 6.207, 14.645], [4.411, 4.7, 15.3], [3.524, 9.023, 17.864], [5.764, 7.263, 19.128], [6.934, 2.388, 20.815], [0.488, 0.546, 14.915], [2.591, 6.032, 15.41], [1.682, 5.876, 20.817], [2.932, 2.376, 22.402], [6.886, 7.633, 22.77], [1.779, 9.529, 18.7], [8.552, 9.907, 15.696], [8.182, 9.378, 22.395], [4.402, 9.374, 21.009], [0.268, 0.63, 21.295], [8.182, 2.378, 22.399], [6.104, 0.52, 15.402], [8.182, 5.879, 22.402], [2.931, 5.874, 22.404], [0.267, 7.629, 21.296], [4.075, 7.626, 22.827], [6.931, 2.341, 18.724], [4.08, 4.124, 22.829], [0.425, 0.596, 19.124], [5.516, 7.626, 21.299], [1.014, 7.623, 19.08], [4.404, 5.876, 21.016], [10.011, 0.581, 16.639], [1.634, 7.626, 22.772], [0.271, 4.129, 21.299], [6.194, 5.95, 16.863], [2.0, 9.796, 15.006], [9.327, 0.626, 22.82], [9.654, 9.38, 21.003], [8.888, 6.2, 17.771], [4.075, 0.621, 22.822], [1.684, 2.386, 20.815], [0.355, 2.442, 17.139], [0.475, 4.204, 19.182], [0.902, 5.511, 16.768], [4.933, 7.69, 17.34], [5.521, 4.128, 21.303], [6.83, 8.122, 14.76], [4.751, 0.345, 17.283], [0.771, 9.533, 16.952], [4.407, 2.378, 21.015], [1.68, 9.377, 20.813], [9.33, 4.127, 22.822], [5.516, 0.626, 21.297], [1.623, 7.713, 14.93], [9.704, 4.282, 17.392], [1.638, 4.128, 22.777], [3.378, 0.443, 15.785], [9.655, 5.879, 21.013], [7.322, 2.273, 15.612], [4.602, 4.306, 17.343], [2.891, 3.903, 18.419], [8.256, 3.947, 18.794], [5.78, 4.165, 19.118], [7.267, 2.92, 13.681], [4.321, 2.43, 13.779], [5.674, 0.816, 19.138], [9.466, 7.325, 15.525]]}, "structure_after_r2SCAN": {"cell_angstrom": [10.5, 10.5, 28.0], "elements": "O O Si O O Si O Si Si O O O Si O O O O O O O O O O Si O O O O O Si Si O Si Si O O O O Si O O O O Si Si O Si Si Si O O Si Si O Si O O O Si O O O Si O Si O O Si O O O Si O O Hf O O O Hf O Hf O O O O O O Hf O O Hf O O O O O Hf O Hf O Hf O Hf O Hf Hf O Hf Hf Hf O Hf O O Hf O O Hf O Hf O Hf O O O O O O O O Hf Hf O Hf O O O O Hf O Hf O O O In In O O O O Ba O Ba", "tags": "101110010000011110111100011001100101111000100010100000101101001000011010121221211211122112111121122211222212222121212122112212211112111222211212111111111", "positions_angstrom": [[6.432, 6.777, 10.803], [4.267, 9.809, 8.78], [2.643, 2.67, 10.74], [10.123, 4.003, 13.314], [1.458, 2.742, 11.862], [1.011, 0.326, 6.732], [6.202, 9.382, 6.859], [6.882, 10.354, 11.941], [4.406, 6.244, 7.201], [1.91, 1.123, 5.631], [3.037, 5.492, 7.592], [6.726, 3.792, 5.171], [10.164, 8.204, 6.62], [1.305, 6.625, 9.671], [7.968, 5.418, 13.613], [3.078, 10.001, 13.156], [8.466, 3.656, 11.434], [7.624, 4.59, 7.59], [2.742, 9.511, 10.664], [7.342, 10.181, 13.454], [4.014, 3.034, 11.351], [2.55, 1.396, 9.782], [8.337, 10.475, 7.85], [10.288, 6.881, 9.161], [7.386, 8.302, 8.898], [2.164, 4.047, 9.516], [7.65, 9.107, 11.239], [5.408, 3.419, 7.453], [9.9, 5.67, 8.155], [3.857, 9.45, 11.885], [7.25, 9.488, 15.078], [10.489, 1.35, 7.438], [3.357, 1.663, 6.158], [2.23, 5.569, 10.44], [8.288, 2.269, 6.518], [1.438, 5.285, 11.789], [3.777, 5.954, 10.551], [2.164, 4.344, 14.058], [7.647, 7.765, 10.374], [9.252, 4.658, 5.668], [2.946, 2.609, 7.438], [0.332, 9.541, 6.006], [5.234, 10.339, 11.723], [2.288, 4.052, 7.767], [7.985, 3.82, 6.199], [8.599, 2.178, 9.154], [7.697, 2.644, 10.44], [4.647, 9.438, 7.238], [2.825, 10.375, 9.304], [0.233, 6.815, 5.984], [1.908, 10.267, 7.956], [6.268, 4.406, 8.442], [8.918, 1.454, 7.756], [4.84, 5.424, 5.835], [1.155, 4.049, 12.839], [10.433, 8.205, 8.234], [4.366, 7.941, 12.032], [6.508, 3.608, 9.81], [7.622, 9.087, 7.513], [9.141, 7.052, 10.308], [4.16, 0.255, 6.385], [5.475, 5.844, 8.41], [8.484, 3.98, 13.059], [4.175, 7.852, 6.991], [10.364, 5.351, 6.623], [8.543, 8.26, 6.46], [1.026, 4.237, 6.766], [4.978, 6.54, 11.53], [5.206, 5.637, 12.82], [4.233, 2.712, 5.241], [7.247, 1.275, 11.193], [5.255, 3.833, 5.856], [4.618, 7.127, 15.284], [7.414, 0.385, 22.663], [2.073, 2.115, 18.595], [7.417, 3.885, 22.672], [2.162, 0.383, 22.663], [6.381, 9.021, 16.629], [3.458, 9.126, 22.294], [8.99, 3.646, 15.771], [2.162, 5.542, 18.562], [10.184, 2.133, 20.904], [3.4, 0.7, 18.316], [3.73, 6.068, 17.41], [6.013, 2.289, 17.0], [9.855, 7.385, 22.715], [7.462, 5.632, 20.711], [7.661, 5.548, 18.588], [8.635, 1.277, 17.323], [7.458, 9.135, 20.706], [6.186, 6.032, 14.53], [4.687, 4.503, 15.217], [4.069, 8.843, 17.902], [6.304, 7.092, 18.997], [7.463, 2.141, 20.709], [0.766, 0.295, 14.841], [2.918, 5.826, 15.341], [2.21, 5.629, 20.711], [3.46, 2.129, 22.297], [7.414, 7.386, 22.664], [2.24, 9.305, 18.608], [8.823, 9.66, 15.635], [8.71, 9.132, 22.289], [4.93, 9.128, 20.904], [0.796, 0.383, 21.189], [8.711, 2.131, 22.293], [6.403, 0.455, 15.431], [8.711, 5.632, 22.296], [3.459, 5.627, 22.298], [0.796, 7.382, 21.19], [4.604, 7.379, 22.721], [7.355, 2.13, 18.63], [4.608, 3.877, 22.723], [0.904, 0.35, 19.046], [6.044, 7.379, 21.193], [1.464, 7.403, 18.995], [4.933, 5.629, 20.91], [10.342, 0.296, 16.567], [2.162, 7.379, 22.666], [0.799, 3.882, 21.194], [6.569, 5.702, 16.748], [2.297, 9.566, 14.951], [9.855, 0.379, 22.714], [10.182, 9.133, 20.898], [9.307, 5.955, 17.577], [4.603, 0.374, 22.716], [2.213, 2.139, 20.71], [0.749, 2.166, 17.043], [0.91, 3.961, 19.067], [1.335, 5.276, 16.672], [5.335, 7.454, 17.274], [6.05, 3.881, 21.197], [7.15, 7.859, 14.581], [5.149, 0.164, 17.187], [1.197, 9.3, 16.872], [4.935, 2.132, 20.91], [2.209, 9.13, 20.707], [9.858, 3.88, 22.717], [6.044, 0.379, 21.191], [1.958, 7.493, 14.799], [10.141, 4.023, 17.251], [2.166, 3.882, 22.671], [3.712, 0.154, 15.739], [10.183, 5.632, 20.907], [7.689, 2.085, 15.51], [5.015, 4.119, 17.26], [3.307, 3.686, 18.307], [8.709, 3.714, 18.65], [6.241, 3.962, 19.03], [7.449, 2.851, 13.63], [4.538, 2.248, 13.708], [6.173, 0.524, 18.997], [9.722, 7.054, 15.231]]}, "run_times": ["melt and quench of 2 cells with the learned potential PET-MAD, 64 runs (153 atoms): 2,117 to 4,718 s each on 4 vCPUs (AMD EPYC, Intel Xeon).", "r²SCAN relaxation, 128 runs (153 atoms): 93 to 873 s each on 16 vCPUs (AMD EPYC, Intel Xeon).", "HSE06 single point, 4 runs (153 atoms): 339 to 853 s each on 16 vCPUs (AMD EPYC, Intel Xeon)."]}